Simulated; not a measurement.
{"formula": "Mg3MnH7", "space_group": "P6_3/mmc", "property": "relaxed structure and formation energy", "method": {"name": "r²SCAN", "program": "dft", "known_error": "On compounds other than oxides and halides in our tests, it missed measured formation enthalpies by 0.06 eV per atom and volumes by 1.6% on average. Its competing phases and elements may have used any of our builds. Put on one zero, their energies agreed within 0.13 meV per atom in nine of ten, but about one magnetic run in fifty ended in another state."}, "notes": ["The hull is built from a list of measured and predicted phases of these elements, in the same method. Most of those were relaxed by a learned potential and then loosely by DFT, which in a few left the potential's cell as it was.", "In our tests the cohesive energies of 22 transition metals missed by 0.4 eV per atom on average, and a compound carries its elements' errors in proportion.", "The formation energy leaves out zero-point energy, which matters with so much hydrogen.", "A label such as Mg1 counts that element's sites, in the structure's order.", "The formation energy is relative to hcp Mg, antiferromagnetic δ-Mn (lower in r²SCAN than its usual form) and H₂ molecules.", "Our list of phases has no other structure of this formula, so none was compared.", "The gap in r²SCAN is typically 20 to 30% too narrow, by our tests."], "caution": "Some of these results are doubtful; see the notes after them.", "structure": {"cell": {"a": 4.646, "c": 10.197}, "sites": [["Mg", "2b", 0, 0, 0.25], ["Mg", "4f", "1/3", "2/3", 0.0655], ["Mn", "2a", 0, 0, 0], ["H", "2c", "1/3", "2/3", 0.25], ["H", "12k", 0.1633, 0.3266, 0.5932]], "relaxed_in": "r²SCAN", "before_relaxation": {"source": "a calculated one from the Materials Project", "space_group": "P6_3/mmc", "cell": {"a": 4.642, "c": 10.189}, "sites": [["Mg", "2b", 0, 0, 0.25], ["Mg", "4f", "1/3", "2/3", 0.0657], ["Mn", "2a", 0, 0, 0], ["H", "2c", "1/3", "2/3", 0.25], ["H", "12k", 0.1635, 0.327, 0.5931]]}}, "values": {"formation_energy_eV_per_atom": -0.282, "energy_above_hull_meV_per_atom": 0, "cohesive_energy_eV_per_atom": 2.53, "band_gap_eV": 2.1, "gap_is_direct": true, "least_direct_gap_eV": 2.1, "density_g_per_cm3": 2.35, "volume_Å3_per_atom": 8.66, "magnetic_order": "none", "dimensions_of_bonding": 3, "is_polar": false, "nearest_neighbours_Å": {"Mn–H": 1.62, "Mg–H": 1.88}, "neighbours": {"Mg1": "6 H at 2.07 Å [distorted MgH₆ trigonal prism]", "Mg2": "10 H (1 at 1.88, 3 at 2.12 and 6 at 2.34 Å)", "Mn": "6 H at 1.62 Å [MnH₆ octahedron]", "H1": "2 Mg at 1.88 Å (180° apart)", "H2": "1 Mn at 1.62 Å and 4 Mg (1 at 2.07, 1 at 2.12 and 2 at 2.34 Å)"}, "shortest_distances_of_other_pairs_Å": {"Mg–Mn": 2.55, "Mg–Mg": 3.0}, "lowest_mixture_of_other_formulas": [{"formula": "MgH2", "space_group": "P4_2/mnm", "share_of_atoms": 0.636, "formation_energy_eV_per_atom": -0.265, "structure_is_from": "the Materials Project"}, {"formula": "Mg2MnH7", "space_group": "Pmn2_1", "share_of_atoms": 0.303, "formation_energy_eV_per_atom": -0.218, "structure_is_from": "our own calculations"}, {"formula": "Mn", "share_of_atoms": 0.061}], "energy_above_that_mixture_meV_per_atom": -47}, "measured": ["Measured: density 2.3 g/cm³."], "notes_on_the_results": {"notes": ["A learned potential took the relaxation's first steps, and DFT finished it. Its relaxation looked for no distortion of lower symmetry, except any that an order of spins or orbitals brings. A separate calculation of its harmonic phonons, in the same method, gave an imaginary mode. That may mean that the crystal would distort at 0 K. These values are for the structure as given.", "Through its 6 H, Mg1 shares faces with 2 Mn, edges with 6 Mg, and corners with 6 Mg (Mg–H–Mg 179°). Through its 10 H, Mg2 shares faces with 3 Mg and 3 Mn, edges with 3 Mg, and corners with 10 Mg. Through its 6 H, Mn shares faces with 8 Mg.", "The relaxed crystal is itself among the listed phases, one from the Materials Project, and the Materials Project or the COD lists a sample in its space group.", "No moments survive from a start with parallel spins.", "The band gap is direct, at M."]}, "run_times": {"relaxation_and_ground_state": ["r²SCAN single point, 2 runs (22 atoms): 12 s (75 k-points, spin-polarised) and 12 s (256 k-points) on 4 vCPUs (AMD EPYC).", "r²SCAN relaxation (22 atoms, 75 k-points, 6 steps): 9 s on 4 vCPUs (AMD EPYC).", "r²SCAN single point with band energies, 2 runs (22 atoms, 75 k-points): 9 s (bands at 45 k-points) and 9 s (bands at 17 k-points) on 4 vCPUs (AMD EPYC).", "Together these used 3.4 vCPU-minutes."]}}